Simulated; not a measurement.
{"property": "core-level binding energies and their shifts (XPS)", "molecule": "HfCp(NMe2)3", "molecule_name": "(cyclopentadienyl)tris(dimethylamido)hafnium", "structure_from": "One conformer of a single free molecule, which r²SCAN+rVV10 in our DFT code relaxed from the learned potential OrbMol's. Some such vapours are largely dimers, and some of these compounds may never have been made.", "series": ["Core levels of compounds of Hf, as free molecules, changing the ligands", "Core levels of the compounds MCp(NMe2)3, as free molecules, changing the central atom M"], "definition": "A binding energy is the energy that takes one electron out of that atom's core shell, with the other electrons relaxed and the nuclei held, as in the main line of an X-ray photoelectron spectrum (XPS). It counts from the vacuum level. A shift is this line less the other, so that a positive one is a higher binding energy. Its initial-state part is the change in the depth of the shell's Kohn–Sham level without a hole, and its final-state part is the rest, which is negative where the hole is better screened. Satellites, multiplets and vibrations are left out.", "method": "Plane-wave PAW DFT in VASP 6.6.1, in r²SCAN, HSE06, RPBE and PBEsol, all on that one structure, with a cutoff of 450 eV, real-space projectors, Gaussian smearing of 0.05 eV and a cube 18 Å wide, with the Coulomb kernel cut off. The PAW files are Hf_sv_GW, C, H and N_GW. Each energy is the difference of two self-consistent total energies, with and without the hole (ΔSCF). The hole is spherical and has no spin, and the rest of the core is frozen. The runs have no spin. The electron leaves the molecule. With a hole the bands' fillings are held, with few or no empty bands, so VASP's warnings of too few bands and of their order are expected. The energy is minimised until a step gains under 3 meV, or for at most 40 steps (twice, if those still gain over 30), in PBEsol from the ground state's orbitals, and then in each other functional from the last one's. That aims at the state which grows out of the ground state, though where the hole pulls an empty level down, electrons can drift into it. Charges are Bader's, from critic2, and count the hole's own. They're only a rough guide to a shift, since a hole makes its atom's basin swell, and the border between two atoms of one element moves easily.", "scale": "The calculation gives only differences, so each functional is made to match one measured line of each element, which no shift depends on: Hf 4f7/2 at 14.2 eV from the Fermi level in hafnium (as given by the X-Ray Data Booklet), with HSE06 made to match r²SCAN on HfCl4 gas instead; C 1s at 290.84 eV in CH4 gas (as given by Wang and Chong, 2025); N 1s at 405.52 eV in NH3 gas (as given by Jana and Herbert, 2023). ", "known_errors": "Our lab check was on free molecules. r²SCAN missed 90 measured shifts between two gases or two atoms of one by 0.14 eV on average, or 7% of their mean size (HSE06 by 0.16 eV, RPBE by 0.21 eV and PBEsol by 0.17 eV), and by 0.8 at most, and had the right sign in 86 of the 86 of 0.2 eV or more. That met our own marks. It didn't cover all of this molecule's elements. A transition metal's own line in a compound is less sure: r²SCAN missed 6 measured shifts of Ti, Cr, Fe and Co between gases by 0.45 eV on average, or 18% (HSE06 by 0.30 eV). The scale of Hf is set in a metallic crystal, and carries over to other materials less well. On such scales r²SCAN's binding energies of gases were off from measurements by -0.1 to +0.1 eV for Sn, -1.2 to -0.3 eV for Ti, -1.1 to -0.3 eV for Cr, +0.3 to +0.4 eV for Fe and +0.2 to +0.9 eV for Co (at most 0.3%), and no other element was tested. A distance between such a line and another element's has that error too, and shifts between like compounds should be surer. On the molecules by which we chose the PAW files, r²SCAN's shifts differed on average from those of all-electron PySCF, whose whole core relaxes, by 0.04 eV for Hf (2%; 3 molecules; 0.25 eV in the final-state part alone), 0.05 eV for C (1%; 10 molecules; 0.03 eV in the final-state part alone) and 0.04 eV for N (1%; 8 molecules; 0.02 eV in the final-state part alone). A line also depends on its structure: bonds 0.02 Å shorter moved one molecule's Hf 4f by 0.22 eV.", "lines": [{"line": "Hf 4f7/2", "atom": "Hf1", "which_is": "Hf bonded to 3 N and 5 C", "atoms_like_it_with_itself": 1, "bond_lengths_ang": {"N": [2.04, 2.04, 2.05], "C": [2.51, 2.54, 2.54, 2.55, 2.56]}, "binding_energy_eV": {"r²SCAN": 20.45, "HSE06": 20.39, "RPBE": 20.24, "PBEsol": 20.17}, "shifts": [{"from": "free HfCl4's Hf bonded to 4 Cl", "eV": {"r²SCAN": -3.82, "HSE06": -3.88, "RPBE": -3.68, "PBEsol": -3.72}, "initial-state_part_in_r²SCAN_eV": -3.29, "final-state_part_in_r²SCAN_eV": -0.53}], "in_r²SCAN": {"bader_charge_without_and_with_the_hole_e": [2.28, 2.24]}}, {"line": "C 1s", "atom": "C2", "which_is": "C bonded to H, 2 C and Hf", "atoms_like_it_with_itself": 5, "bond_lengths_ang": {"H": [1.08], "C": [1.41, 1.41], "Hf": [2.54]}, "binding_energy_eV": {"r²SCAN": 289.94, "HSE06": 290.04, "RPBE": 289.84, "PBEsol": 290.0}, "shifts": [{"from": "free CH4's C bonded to 4 H", "eV": {"r²SCAN": -0.9, "HSE06": -0.8, "RPBE": -1.0, "PBEsol": -0.84}, "initial-state_part_in_r²SCAN_eV": 0.76, "final-state_part_in_r²SCAN_eV": -1.66}], "in_r²SCAN": {"bader_charge_without_and_with_the_hole_e": [-0.18, -1.28], "range_of_the_like_atoms'_initial-state_shifts_from_this_one_eV": [-0.04, 0.02]}}, {"line": "C 1s", "atom": "C3", "which_is": "C bonded to 3 H and N", "atoms_like_it_with_itself": 6, "bond_lengths_ang": {"H": [1.09, 1.1, 1.1], "N": [1.45]}, "binding_energy_eV": {"r²SCAN": 290.74, "HSE06": 290.76, "RPBE": 290.66, "PBEsol": 290.72}, "shifts": [{"from": "free CH4's C bonded to 4 H", "eV": {"r²SCAN": -0.1, "HSE06": -0.08, "RPBE": -0.18, "PBEsol": -0.12}, "initial-state_part_in_r²SCAN_eV": 0.88, "final-state_part_in_r²SCAN_eV": -0.98}], "in_r²SCAN": {"bader_charge_without_and_with_the_hole_e": [0.41, -0.76], "range_of_the_like_atoms'_initial-state_shifts_from_this_one_eV": [-0.13, 0.17]}}, {"line": "N 1s", "atom": "N4", "which_is": "N bonded to 2 C and Hf", "atoms_like_it_with_itself": 3, "bond_lengths_ang": {"C": [1.45, 1.45], "Hf": [2.04]}, "binding_energy_eV": {"r²SCAN": 402.94, "HSE06": 402.93, "RPBE": 402.89, "PBEsol": 403.14}, "shifts": [{"from": "free NH3's N bonded to 3 H", "eV": {"r²SCAN": -2.58, "HSE06": -2.59, "RPBE": -2.63, "PBEsol": -2.38}, "initial-state_part_in_r²SCAN_eV": -0.31, "final-state_part_in_r²SCAN_eV": -2.27}], "in_r²SCAN": {"bader_charge_without_and_with_the_hole_e": [-1.31, -1.2], "range_of_the_like_atoms'_initial-state_shifts_from_this_one_eV": [-0.23, 0.04]}}], "agreement_of_the_functionals": {"shifts_whose_sign_they_agree_on": 3, "shifts_whose_sign_they_disagree_on": 0, "other_shifts_within_0.1_eV_of_zero_in_one_or_more": 1, "their_mean_span": "0.19 eV, or 10% of the shifts' mean size"}, "structure": {"about": "In Å. The atoms with lines are numbered.", "atoms": ["Hf1 0.00 0.00 0.00", "C2 0.19 2.30 -1.05", "C3 1.35 -2.57 -0.94", "N4 -2.01 0.29 0.14", "C 1.12 2.29 0.02", "C 2.14 1.36 -0.30", "C 1.84 0.79 -1.55", "C 0.63 1.37 -2.01", "H 1.06 2.89 0.91", "H 3.00 1.12 0.32", "H 2.42 0.04 -2.07", "H 0.14 1.13 -2.94", "H -0.70 2.90 -1.10", "C 0.07 -1.53 2.53", "N 0.57 -0.30 1.94", "C 1.41 0.40 2.89", "H 0.89 -2.20 2.83", "H -0.52 -1.32 3.44", "H -0.57 -2.07 1.84", "H 1.80 1.33 2.46", "H 0.84 0.67 3.79", "H 2.26 -0.21 3.21", "C -1.00 -2.66 -1.36", "N 0.08 -1.88 -0.81", "H -1.95 -2.15 -1.24", "H -0.85 -2.87 -2.44", "H -1.08 -3.64 -0.86", "H 1.63 -2.74 -1.99", "H 2.16 -2.00 -0.47", "H 1.32 -3.55 -0.45", "C -2.80 0.59 -1.04", "C -2.81 0.38 1.34", "H -3.23 1.60 -1.01", "H -2.20 0.51 -1.95", "H -3.64 -0.12 -1.15", "H -2.20 0.18 2.22", "H -3.65 -0.33 1.32", "H -3.25 1.39 1.46"]}, "run_times": ["the ground state of a molecule in VASP, in PBEsol and then RPBE and then r²SCAN and then HSE06 (38 atoms): 429 s on 16 vCPUs (AMD EPYC).", "a core hole of a molecule in VASP, in PBEsol and then RPBE and then r²SCAN and then HSE06, 4 runs (38 atoms): 380 to 491 s each on 16 vCPUs (AMD EPYC)."]}